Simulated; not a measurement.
{"title": "A matched pair for the selective deposition of Ru: RuCp₂, with no inhibitor, on Ru(0001) and on fluorinated Al₂O₃", "precursor": "RuCp₂ [bis(cyclopentadienyl)ruthenium]", "co-reactant": "H₂ [hydrogen]", "series": ["Selective deposition: each precursor, with no inhibitor, on two surfaces. The first is bare Ru(0001), and the second is amorphous Al₂O₃ with 7.2 F per nm²", "Selective deposition: RuCp₂ [bis(cyclopentadienyl)ruthenium], with no inhibitor, on two surfaces. The first is bare Ru(0001), and the second is each member in turn"], "method": "Plane-wave PAW DFT, on periodic slabs. Learned potentials quenched any glass and proposed the poses and paths, and r²SCAN+rVV10 refined the lowest, so it gives the structures, bond lengths and charges. The other functionals' energies are single points on those structures, with hybrids only where the slab has a gap. A lower pose or path may exist, and only a few sorts of first reaction were searched.", "known_errors": "Such calculations failed our test of whether they predict a measured selectivity. A kinetic rule, which we fixed beforehand, turned their energies into a call of growth on one surface, on the other, or with no selectivity. It was right for 22 of 50 published cases (44%), where always saying “no selectivity” is right for 25. Of the 25 selective cases it got 6 and had 3 backwards, and it called 9 of the other 25 selective. Where all the functionals agreed it was right for 19 of 38. On 24 further cases it got 11, as does that same guess. This tests the slabs, the energies and that rule together, and says nothing of any one energy's accuracy. The simpler comparisons of rates that are given here weren't tested themselves, and neither they nor the methods' agreement should be read as a forecast of whether or where a film grows. Each surface is one small, ideal patch, which is taken to stay as it is. A rate is that of the most reactive site that was found, however scarce, so a face with few such sites can seem as reactive as one with many. Steps, grain boundaries, dirt, later reactions, the precursor's decomposition in the gas and the growth of nuclei are left out, so a ratio of first steps' rates isn't a film's selectivity. This method's transition states missed our check against measurements: r²SCAN+rVV10 put 18 of 19, mostly of small molecules on silicon and metals, lower against the gas than experiments do, and was off by 0.38 eV on average (76% of their mean size, or 3.7 decades in a rate at 250 °C), and rev-vdW-DF2 by 0.30 eV (59%). A second check judged r²SCAN+rVV10's mean errors by pass marks that we fixed beforehand. Its measurements are mostly of small molecules, and its desorptions mostly of weakly bound ones, near 200 K. The 55 free-energy barriers to desorption from metals were 22% off, mostly too high, which passes, but is no better than guessing one value for all (rev-vdW-DF2 was 30% off, mostly too low, and misses). Without Au and Ag r²SCAN+rVV10's error is 32%, which would miss. The 31 on bare oxides and graphite were 18% off, which passes (rev-vdW-DF2 was 29% off, and misses). The 20 prefactors of desorption were 1.5 decades off, mostly too high, which only just passes, but is no better than guessing one value for all. The 16 free-energy barriers to a first reaction on metals were 26% off, mostly too low, which misses (rev-vdW-DF2 was 26% off, mostly too low, and misses). The 14 free-energy barriers to a layer's decomposition on metals were 51% off, mostly too high, which misses, and is no better than guessing one value for all (rev-vdW-DF2 was 50% off, and misses). The worst was four times too high, in a perfect layer that left its fragments no free site, and 3 more layers gave no value. The 10 chances that a precursor reacts at a collision were 4.2 decades off, too high in 8, which misses, and is no better than guessing one value for all (rev-vdW-DF2 was 4.0 decades off, too high in 8, and misses). About half of those references are our estimates from the dose that saturates a face, whereas the calculation is for its best site. The 12 chances that H₂ or CH₄ reacts at a collision with a metal were 1.6 decades off, too high in 12, which passes (rev-vdW-DF2 was 1.0 decades off, too high in 10, and passes). The 43 full layers' densities were 27% off, which misses. On metals the outcome was right for 42 of 43 molecules that react on heating, and 18 of 27 that leave whole, which misses. Another 5 of its slowest cases hadn't ended. No rate was checked for a precursor of Mo, Ru or Hf, on a native oxide, or for any precursor on a layer. The fluorinated Al₂O₃ slab isn't in its lowest form. The values here count from the slab as it was prepared, unless they say otherwise.", "definitions": "Energies are electronic ones, in eV, with no zero-point term. A binding energy, a top and a reaction energy count from the surface and the molecule apart, and are negative where they lie lower. A reaction's top is its highest saddle, or what stands in for one, and its products may lie higher still. Its barrier is that top above the whole molecule's bound state, as it's given. No barrier was searched between that state and the gas or a path's start, so the desorption barrier is taken as the binding's size. A reaction's values are those of the site where its path was followed, and its product may lie lower at another. A table of the fastest reaction's rates takes each method's own fastest at each temperature. A star marks what is bound to the surface, and ·H a molecule or ligand that has taken up a hydrogen.", "rates": {"about": "Rates are by transition-state theory, from each named method's energies on r²SCAN+rVV10's structures, with a value for each temperature. The spread is the range of the methods' logarithms. rev-vdW-DF2 and optB88-vdW are close kin, so their agreement shows little. Gases are ideal, with their translation, rigid rotation, symmetry number and spin. Calculated vibrations are r²SCAN+rVV10's harmonic ones, of the whole molecule and of the surface's light atoms that it engages. A small imaginary one counts as real, and any under 50 cm⁻¹ is raised to that. Every site is taken to cover 0.2 nm², to match the calculated one, to ignore its neighbours and to trap each molecule that strikes it while it's empty. Desorption follows from that by detailed balance. “At once” marks a constant over kT/h, about 10¹³ s⁻¹, where this theory fails and no spread is given. A reaction's rate is how fast an unreacted site is converted for good, if that were its only reaction. A product can fall back until its by-product leaves, or until a further step uses it up, which is assumed to take a second. Only the time that a site spends unreacted is counted, so a rate can exceed that step's. An H atom that splits off an arriving molecule on a metal is assumed not to return. The rate includes the wait for a molecule, so it can't exceed the collisions, and methods that all reach that limit may still differ on the barrier. Tunnelling, other conformers and a weakly bound molecule's free gliding are left out, so the spread isn't the whole error. These are single steps on an ideal face, and not rates of growth.", "celsius": [150, 250, 350], "pressures_Pa": {"precursor": 10, "co-reactant": 100}}, "surfaces": {"Ru(0001)": {"is": "bare Ru(0001)", "work_function_eV": {"r²SCAN+rVV10": 5.15}}, "fluorinated Al₂O₃": {"is": "amorphous Al₂O₃ with 7.2 F per nm²", "note": "This is one patch of 1.1 nm² of one glass, whose sites differ from each other and from other patches'.", "slab's_band_edges_from_the_vacuum_eV": {"r²SCAN+rVV10": {"highest_filled": -8.38, "lowest_empty": -3.87}, "HSE06-D3(BJ)": {"highest_filled": -9.28, "lowest_empty": -3.71}}}}, "precursor_on_the_clean_surfaces": {"Ru(0001)": {"cell": "1.01 nm², 64 atoms before the gas, 3×3 k-points and 510 eV", "doubts": ["Some of these results are doubtful; see the notes after them."], "whole_molecule": {"held_by": "3 bonds between its Ru and the face's Ru and 6 bonds between its C and the face's Ru", "shortest_distances_Å": {"its Ru to the face's Ru": 2.47, "its C to the face's Ru": 2.13}, "its_most_stretched_bond": "Ru–C, by 111%", "bader_charge_of_the_bound_molecule_e": -0.47, "binding_energy_eV": {"r²SCAN+rVV10": -2.71, "rev-vdW-DF2": -2.33, "optB88-vdW": -2.21, "spread": "0.50 eV (18%)"}, "vibrations": "calculated"}, "fastest_reaction_by_r²SCAN+rVV10_at_250_C": {"equation": "RuCp₂ → C₁₀H₉Ru* + H*, by C–H scission", "doubts": ["Some of these results are doubtful; see the notes after them."], "sort": "scission of one of its C–H bonds", "lengths_at_its_top_Å": {"C–H, parting": 1.55}, "bader_charge_of_the_gas's_atoms_at_its_end_e": -0.76, "vibrations": "calculated", "log10_prefactor_per_second_at_250_C": 12.5, "notes_on_the_results": {"doubts": ["By r²SCAN+rVV10 at 250 °C its H could return within a second, so its rate holds only if that H is carried off."]}}, "log10_rate_of_the_fastest_reaction_per_site_per_second": {"r²SCAN+rVV10": [4.2, 4.2, 4.1], "rev-vdW-DF2": [4.2, 4.2, 4.1], "optB88-vdW": [4.2, 4.2, 4.1], "spread": [0.0, 0.0, 0.0]}, "notes_on_the_results": {"doubts": ["The bound molecule comes within 2.9 Å of its periodic image, so its energy includes that contact.", "The bound molecule has a bond far longer than in the gas (Ru–C, by 111%), so it's only loosely called whole. Its binding, and the barriers that count from it, are those of a molecule that has already opened or partly come apart."]}}, "fluorinated Al₂O₃": {"cell": "1.11 nm², 103 atoms before the gas, 1×1 k-points and 570 eV", "whole_molecule": {"held_by": "1 bond between its C and the face's Al", "shortest_distances_Å": {"its C to the face's Al": 2.44}, "bader_charge_of_the_bound_molecule_e": 0.06, "binding_energy_eV": {"r²SCAN+rVV10": -1.03, "rev-vdW-DF2": -0.9, "optB88-vdW": -1.08, "HSE06-D3(BJ)": -1.09, "ωB97M-V": -1.06, "spread": "0.19 eV (18%)"}, "vibrations": "calculated", "desorption": {"log10_prefactor_per_second_at_250_C": 16.6, "log10_rate_constant_per_second": {"r²SCAN+rVV10": [5.8, 7.9, 9.3], "rev-vdW-DF2": [7.3, 9.1, 10.3], "optB88-vdW": [5.2, 7.4, 8.9], "HSE06-D3(BJ)": [5.1, 7.3, 8.8], "ωB97M-V": [5.4, 7.6, 9.0], "spread": [2.2, 1.8, 1.5]}}}, "fastest_reaction_by_r²SCAN+rVV10_at_250_C": {"equation": "RuCp₂ → Ru(C₅H₅)* + C₅H₅*", "doubts": ["Its top is the highest structure on the lowest way through all that DFT's search calculated, and may be no true saddle.", "Some of these results are doubtful; see the notes after them."], "sort": "scission of its Ru–C₅H₅ bond", "lengths_at_its_top_Å": {"Ru–C, parting": 3.08, "Ru–F, forming": 2.77, "C–Al, forming": 1.99}, "bader_charge_of_the_gas's_atoms_at_its_end_e": -0.01, "vibrations": "calculated", "log10_prefactor_per_second_at_250_C": 12.7, "notes_on_the_results": {"doubts": ["An approximate top stands in for its transition state, so its rate is rough. By r²SCAN+rVV10 at 250 °C its product mostly falls back, so its rate rests on the assumed further step, and would be higher if that is quicker.", "A stretch of that way, between two like minima, has no located saddle, and a higher one may lie there."]}}, "log10_rate_of_the_fastest_reaction_per_site_per_second": {"r²SCAN+rVV10": [-21.8, -20.0, -18.8], "rev-vdW-DF2": [-26.2, -23.6, -21.8], "optB88-vdW": [-22.0, -20.1, -18.9], "HSE06-D3(BJ)": [-22.8, -20.8, -19.4], "ωB97M-V": [-21.5, -19.8, -18.6], "spread": [4.7, 3.8, 3.2]}}}, "co_reactant_on_the_clean_surface": {"Ru(0001)": {"cell": "1.01 nm², 64 atoms before the gas, 3×3 k-points and 510 eV", "doubts": ["Some of these results are doubtful; see the notes after them."], "whole_molecule": {"held_by": "2 bonds between its H and the face's Ru", "shortest_distances_Å": {"its H to the face's Ru": 1.7}, "its_most_stretched_bond": "H–H, by 28%", "bader_charge_of_the_bound_molecule_e": -0.07, "binding_energy_eV": {"r²SCAN+rVV10": -0.68, "rev-vdW-DF2": -0.51, "optB88-vdW": -0.43, "spread": "0.25 eV (37%)"}, "vibrations": "calculated", "desorption": {"log10_prefactor_per_second_at_250_C": 14.7, "log10_rate_constant_per_second": {"r²SCAN+rVV10": [7.1, 8.5, 9.5], "rev-vdW-DF2": [9.1, 10.2, 10.9], "optB88-vdW": [10.1, 11.0, 11.6], "spread": [3.0, 2.5, 2.1]}}}, "fastest_reaction_by_r²SCAN+rVV10_at_250_C": {"equation": "H₂ → H* + H*", "doubts": ["Some of these results are doubtful; see the notes after them."], "sort": "scission of its H–H bond", "lengths_at_its_top_Å": {"H–H, parting": 1.17}, "bader_charge_of_the_gas's_atoms_at_its_end_e": -0.56, "barrier_eV": {"r²SCAN+rVV10": 0.02, "rev-vdW-DF2": 0.03, "optB88-vdW": 0.04, "spread": "0.02 eV"}, "top_eV": {"r²SCAN+rVV10": -0.66, "rev-vdW-DF2": -0.48, "optB88-vdW": -0.38, "spread": "0.28 eV (42%)"}, "reaction_energy_eV": {"r²SCAN+rVV10": -1.38, "rev-vdW-DF2": -1.17, "optB88-vdW": -1.04, "spread": "0.34 eV (25%)"}, "vibrations": "calculated", "notes_on_the_results": {"doubts": ["By r²SCAN+rVV10 at 250 °C its H could return within a second, so its rate holds only if that H is carried off."]}}, "log10_rate_of_the_fastest_reaction_per_site_per_second": {"r²SCAN+rVV10": [6.3, 6.2, 6.2], "rev-vdW-DF2": [6.3, 6.2, 6.2], "optB88-vdW": [6.3, 6.2, 6.2], "spread": [0.0, 0.0, 0.0]}, "notes_on_the_results": {"doubts": ["The bound molecule has a bond far longer than in the gas (H–H, by 28%), so it's only loosely called whole."]}}}, "comparison": {"about": "These are calculated steps on ideal slabs, and no forecast of whether or where a film grows, even where the methods agree. A rule that we built on such steps called 22 of 50 published cases of selective deposition rightly (44%), where always saying “no selectivity” gets 25. What follows comes from the same states as the rates above. The precursor's uptake is how often an empty site gains it for at least a second. Where the bound molecule stays that long, every collision is assumed to count, less any that a calculated saddle before that state turns back. Otherwise it's the collisions times the chance of its likeliest reaction that leaves its central atom there. It has a range where a product can fall back or carry that atom off, or where the whole molecule, if it ignored its neighbours, would fill most sites but leaves within a second, as the further step that uses that state up takes a second or no time. Where r²SCAN+rVV10 has a by-product leave within that second, its calculated exit is the further step, and gives no range.", "log10_of_the_precursor's_uptake_on_Ru(0001)_over_that_on_fluorinated Al₂O₃": {"r²SCAN+rVV10": ["18.0 to 26.1", "15.3 to 24.2", "13.5 to 22.9"], "rev-vdW-DF2": ["19.5 to 30.4", "16.6 to 27.7", "14.5 to 25.9"], "optB88-vdW": ["16.2 to 26.2", "13.9 to 24.3", "12.3 to 23.0"], "spread": [4.3, 3.5, 3.0]}, "at_250_C": "By r²SCAN+rVV10, on Ru(0001) the precursor binds by 2.7 eV and stays, and is assumed to be taken up at every collision, which is an upper limit, as any barrier on its way in is left out. On Ru(0001) its bound state already has a bond far longer than in the gas, and so is partly reacted. On fluorinated Al₂O₃ the precursor is taken up by reacting (RuCp₂ → Ru(C₅H₅)* + C₅H₅*), at under 10^-10 s⁻¹. On fluorinated Al₂O₃ the top is approximate, so the rate is rough. On fluorinated Al₂O₃ part of that reaction's way has no calculated top, so the rate may be too high. Its calculated uptake is at least tenfold faster on Ru(0001) by all 3 methods."}}